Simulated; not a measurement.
{"formula": "KGdP4O12", "space_group": "C2/c", "property": "band gap and magnetic moments under pressure", "method": {"name": "r²SCAN, from cells of slightly less and more volume with the shape and atoms relaxed, at 0 K", "program": "dft", "known_error": "In our tests of r²SCAN on nine mostly stiff crystals without moments, the gap's dE/d ln V was on average 1.0 eV from the measured one and its dE/dP 7 meV per GPa, though a soft crystal's error per GPa can be many times that, and those tests say nothing of a magnet's slopes."}, "notes": ["The remaining notes are on the crystal's structure and ground state.", "The gap in r²SCAN is typically 20 to 30% too narrow, by our tests.", "r²SCAN can choose the wrong magnetic order, or give one to a crystal that really has none."], "caution": "The crystal's structure or ground state is in some doubt; see the notes after the results.", "structure": {"cell": {"a": 7.847, "b": 12.37, "c": 10.522, "beta": 110.78}, "sites": [["K", "4e", 0, 0.1837, 0.25], ["Gd", "4e", 0, 0.8805, 0.25], ["P", "8f", 0.0422, 0.3285, 0.9991], ["P", "8f", 0.2179, 0.4771, 0.4399], ["O", "8f", 0.0588, 0.2429, 0.5983], ["O", "8f", 0.0688, 0.428, 0.9125], ["O", "8f", 0.0948, 0.3722, 0.4293], ["O", "8f", 0.1491, 0.0126, 0.4184], ["O", "8f", 0.2117, 0.2989, 0.1138], ["O", "8f", 0.2196, 0.0264, 0.6771]], "relaxed_in": "r²SCAN", "starting_structure": "a measured one from the Crystallography Open Database"}, "values": {"gap_slope_with_pressure_meV_per_GPa": 78.3, "gap_slope_with_log_volume_eV": -2.68, "least_direct_gap_slope_with_log_volume_eV": -2.74, "log_moment_slope_with_log_volume": 0.0, "hydrostatic_bulk_modulus_GPa": 34.3}, "ground_state": {"method": "r²SCAN", "program": "dft", "energy_above_hull_meV_per_atom": 0, "band_gap_eV": 5.1, "magnetic_order": "ferromagnetic", "kind_of_order_is_decided_in_this_method": false}, "notes_on_the_results": {"notes": ["With 2% less and more volume (steps of 0.02 in ln V), and the shape and atoms relaxed, in the same magnetic order, the pressure changes by +0.73 and −0.64 GPa, which is a bulk modulus of 34.3 GPa. Each 1% of volume changes a by 0.34%, b by 0.48% and c by 0.21%, and the angles too.", "The r²SCAN gap changes by +53 meV when squeezed and by −55 meV when stretched, so dE/d ln V is −2.68 eV and dE/dP is 78.3 meV per GPa.", "The least direct gap changes by +53 meV when squeezed and by −56 meV when stretched, so its dE/d ln V is −2.74 eV and its dE/dP is 80.1 meV per GPa.", "The integral of the spin density's size, which is 0.39 μB per atom, changes by 0.00% when squeezed and by 0.00% when stretched, so d ln m/d ln V is 0.00. The net moment doesn't change.", "The remaining notes are on the crystal's structure and ground state.", "The magnetic order is undecided, since the lowest states are too close to rank with confidence."]}, "run_times": {"this_property": ["r²SCAN relaxation in a fixed cell, 7 runs (36 atoms, 100 k-points, spin-polarised): from 62 s (4 steps) to 2.0 min (7 steps) on 16 vCPUs (AMD EPYC), summing to 11 min.", "r²SCAN single point with band energies, 3 runs (36 atoms, 100 k-points, bands at 51 k-points, spin-polarised): 46 to 51 s each on 16 vCPUs (AMD EPYC), summing to 2.5 min.", "Together these used 3.6 vCPU-hours."]}}